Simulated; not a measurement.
{"formula": "Sr2Pd3SnGe4", "space_group": "P-4m2", "property": "plasma frequency and Fermi velocity", "method": {"name": "r²SCAN", "program": "The DFT code and BoltzTraP2 26.3.1", "known_error": "In our tests on 28 metals, its plasma frequencies missed the measured ones by 13% in the median and were mostly too high, most of all in the magnets Fe and FeSn, at 1.7 and 2.6 times the measured."}, "notes": ["BoltzTraP2 interpolated the bands from 252 irreducible k-points. The sums over the Fermi surface are at 300 K, without spin–orbit coupling. The plasma frequency is Drude's, unscreened. All electrons are taken to have one mean free path λ, which isn't calculated. Correlations that make electrons heavier are left out."], "structure": {"cell": {"a": 4.363, "c": 10.937}, "sites": [["Sr", "2g", 0, 0.5, 0.262], ["Pd", "1a", 0, 0, 0], ["Pd", "2g", 0, 0.5, 0.6207], ["Sn", "1b", 0.5, 0.5, 0], ["Ge", "1c", 0.5, 0.5, 0.5], ["Ge", "1d", 0, 0, 0.5], ["Ge", "2g", 0, 0.5, 0.8478]], "relaxed_in": "r²SCAN", "starting_structure": "a calculated one from the Alexandria database"}, "values": {"plasma_frequency_eV": 4.24, "rms_fermi_velocity_1e5_m_per_s": 6.45, "resistivity_times_mean_free_path_1e-16_ohm_m2": 18.7, "lowest_plasma_frequency_eV": 2.85, "highest_plasma_frequency_eV": 4.78, "resistivity_times_mean_free_path_along_best_axis_1e-16_ohm_m2": 15.1, "resistivity_times_mean_free_path_along_worst_axis_1e-16_ohm_m2": 35.9}, "ground_state": {"method": "r²SCAN", "program": "dft", "energy_above_hull_meV_per_atom": 40, "magnetic_order": "none"}, "notes_on_the_results": {"notes": ["The plasma frequency is 4.78 eV in the ab plane and 2.85 along c, with a root mean square of 4.24. On their own k-mesh, these sums have 0.34 states per eV and atom at the Fermi level.", "The resistivity times λ is 15.1 × 10⁻¹⁶ Ω m² in the ab plane and 35.9 along c, with a harmonic mean of 18.7."]}, "run_times": {"this_property": ["r²SCAN single point with band energies (10 atoms, 256 k-points, bands at 50 k-points): 43 s on 4 vCPUs (Intel Xeon).", "r²SCAN single point with band energies, 4 runs (10 atoms, 256 k-points): from 14 s (bands at 105 k-points) to 35 s (bands at 320 k-points) on 16 vCPUs (AMD EPYC), summing to 96 s.", "BoltzTraP2, band interpolation and Boltzmann transport, 3 runs (10 atoms, 5 bands): from 4 s (50 irreducible k-points) to 5 s (252 irreducible k-points) on 4 vCPUs (AMD EPYC), summing to 13 s.", "Together these used 29 vCPU-minutes."]}}